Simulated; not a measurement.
{"material": "amorphous Fe₇₅.₈Si₁₃B₉Nb₂Ag₀.₂", "nominal_atomic_percent": {"Ag": 0.2, "B": 9.0, "Fe": 75.8, "Nb": 2.0, "Si": 13.0}, "how_its_cells_were_made": "The learned potential PET-OMat-S 1.0 cooled 4 melts of about 101 atoms (starting temperature 2400 to 2700 K) at 66 to 74 K/ps, with its pressure corrected to DFT's, to 45% of their starting temperature, and then to 300 K in a few ps. VASP, in r²SCAN at one k-point, with collinear spin from a ferromagnetic start, then relaxed each glass's atoms and volume at 0 K. So fast a quench leaves more disorder than a real glass has, and the composition may really crystallise or unmix.", "cell": "Number 2 of 4. One cell's values scatter about the glass's.", "atoms_in_the_cell": {"B": 10, "Fe": 78, "Nb": 2, "Si": 13}, "structure": {"method": "A learned potential's quench, relaxed in r²SCAN by VASP.", "cubic_cell_side_angstrom": 10.543, "positions_angstrom": {"B": [[10.29, 3.88, 8.23], [7.32, 0.14, 5.67], [6.06, 7.91, 6.79], [10.38, 6.85, 5.32], [6.52, 4.5, 8.83], [1.16, 0.38, 8.72], [1.02, 9.63, 5.88], [1.14, 3.38, 9.24], [8.48, 4.43, 5.88], [9.88, 9.16, 2.95]], "Fe": [[1.07, 1.64, 0.01], [9.27, 6.58, 9.79], [0.79, 10.51, 3.95], [2.71, 6.71, 2.73], [9.73, 10.28, 9.77], [9.59, 0.56, 5.72], [6.95, 6.71, 8.41], [1.58, 9.69, 10.35], [9.87, 3.73, 10.25], [6.97, 8.71, 5.05], [4.26, 3.77, 6.97], [6.97, 4.47, 4.44], [7.77, 2.74, 8.93], [2.71, 5.66, 6.87], [0.83, 5.58, 8.89], [3.74, 9.72, 3.0], [2.85, 7.27, 9.07], [7.31, 7.05, 0.68], [9.27, 2.81, 6.78], [5.83, 9.12, 0.5], [6.66, 4.05, 6.85], [5.1, 6.81, 2.03], [10.36, 5.21, 6.55], [5.44, 6.05, 6.23], [9.37, 5.31, 4.16], [8.57, 4.97, 8.12], [6.82, 0.48, 9.68], [5.03, 3.0, 4.7], [10.39, 1.84, 8.57], [2.79, 1.46, 4.06], [9.19, 3.68, 2.43], [1.48, 5.54, 4.86], [4.01, 5.47, 4.45], [1.5, 3.49, 7.18], [9.73, 8.75, 5.15], [4.54, 8.13, 4.64], [3.58, 2.98, 0.6], [1.33, 4.33, 0.6], [4.54, 1.8, 2.48], [7.96, 6.52, 5.92], [0.31, 3.19, 4.69], [5.34, 9.88, 6.52], [6.14, 2.62, 0.59], [3.84, 7.8, 6.87], [9.4, 7.46, 7.51], [3.1, 9.99, 5.44], [8.13, 9.64, 1.29], [2.78, 3.77, 2.92], [10.46, 9.76, 7.57], [5.58, 4.88, 0.12], [5.31, 8.72, 8.67], [1.23, 7.61, 6.9], [5.14, 2.82, 8.96], [3.78, 1.52, 6.45], [3.47, 8.49, 0.82], [7.21, 5.09, 2.21], [3.36, 5.6, 0.64], [0.24, 7.18, 3.17], [1.32, 1.16, 6.38], [9.93, 8.27, 0.87], [2.41, 0.61, 1.71], [2.59, 9.73, 7.84], [1.33, 6.93, 0.66], [6.97, 2.54, 2.86], [6.28, 1.59, 6.94], [7.65, 9.17, 7.31], [6.08, 8.87, 2.83], [4.78, 5.63, 8.49], [5.55, 0.49, 4.38], [8.1, 10.35, 3.62], [1.98, 8.0, 4.69], [0.85, 2.42, 2.33], [7.72, 2.24, 5.06], [2.66, 1.79, 8.72], [3.01, 4.28, 9.12], [10.44, 0.11, 1.65], [4.37, 0.57, 0.23], [9.61, 5.76, 1.41]], "Nb": [[8.72, 1.76, 0.77], [8.29, 7.53, 3.04]], "Si": [[6.18, 6.57, 4.08], [0.78, 4.91, 2.77], [0.52, 8.02, 9.14], [8.47, 0.76, 7.82], [9.49, 1.62, 3.47], [7.86, 4.71, 10.52], [5.04, 4.19, 2.41], [4.66, 0.48, 8.44], [6.38, 0.52, 1.8], [5.03, 7.07, 10.25], [1.51, 8.9, 2.19], [2.7, 3.5, 5.23], [7.87, 8.69, 9.64]]}}, "density": {"method": "The volume that VASP's r²SCAN gave after the learned potential's quench.", "known_error": "Against 31 measured amorphous metals it was 3% high on average, and its root-mean-square error in a change was 9%.", "g_per_cm3": 7.11}}